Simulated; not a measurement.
{"formula": "AgF", "space_group": "Pm-3m", "property": "Seebeck coefficient against doping and temperature", "of": {"carriers": "electrons"}, "method": {"name": "Boltzmann equation at a constant relaxation time, on r²SCAN's bands with spin–orbit coupling", "program": "The DFT code and BoltzTraP2 26.3.1", "known_error": "In our tests on six undoped semimetals at 300 K, it had the wrong sign in four, and missed the measured coefficients by 9 to 177 μV/K. In later tests with the DFT code on ScAs and WSi₂, whose bands overlap by over 1 eV, it had the right signs, and missed their small coefficients by up to 7 μV/K. Our only test on a doped crystal whose bands overlap by over 0.1 eV in r²SCAN was Cu₃SbSe₄, which is really a semiconductor, and there it missed measured coefficients by up to 340 μV/K."}, "notes": ["BoltzTraP2 interpolated the bands from 182 k-points that symmetry leaves distinct, and misses further points near the edges by about 1 meV.", "Each mass is that of one parabolic band with as many electrons and the same conductivity or Seebeck coefficient. Those are of the electrons alone, and count the undoped crystal's own among them.", "While one sign of carrier conducts, the coefficient depends on how the relaxation time changes with energy, and not on its length. The second set of values has scattering in proportion to the density of states, which in doped crystals missed measurements by more, nearly always falling short, and sometimes had the wrong sign. Among undoped semimetals it had the measured sign in CoSi, NbP, NbAs, TaAs and ScAs, but on r²SCAN's bands not in Fe₂VAl.", "Doping only moves the Fermi level in the static crystal's bands, which is crude at 10²¹ per cm³. Phonon drag and polarons are left out, and whether the crystal can be so doped or so heated isn't calculated.", "The remaining notes are on the crystal's structure and ground state.", "r²SCAN puts Cu's and Ag's filled d levels too high, so such a compound's gap is typically 1 to 2 eV too narrow, and can close."], "caution": "Some of these results are doubtful; see the notes after them.", "structure": {"cell": {"a": 2.976}, "sites": [["Ag", "1a", 0, 0, 0], ["F", "1b", 0.5, 0.5, 0.5]], "relaxed_in": "r²SCAN", "starting_structure": "a calculated one from the Materials Cloud three-dimensional crystals database, as copied in the data set Massive Atomic Diversity"}, "values": {"net_doping_per_cm3": [1e+18, 1e+19, 1e+20, 1e+21], "seebeck_coefficient_microvolt_per_K": {"300 K": [-24, -28, -44, null], "600 K": [-34, -37, -55, null], "900 K": [-40, -41, -53, null]}, "seebeck_coefficient_with_scattering_by_density_of_states_microvolt_per_K": {"300 K": [-72, -68, -29, null], "600 K": [-64, -63, -49, null], "900 K": [-62, -61, -53, null]}, "conductivity_over_relaxation_time_1e18_per_ohm_m_s": {"300 K": [4.7, 4.8, 8.2, null], "600 K": [9.1, 9.2, 11, null], "900 K": [15, 15, 16, null]}, "undoped_seebeck_coefficient_microvolt_per_K": {"300 K": -23, "600 K": -34, "900 K": -39}, "undoped_seebeck_coefficient_with_scattering_by_density_of_states_microvolt_per_K": {"300 K": -73, "600 K": -64, "900 K": -62}, "undoped_conductivity_over_relaxation_time_1e18_per_ohm_m_s": {"300 K": 4.7, "600 K": 9.1, "900 K": 15}, "undoped_carriers_of_each_sign_per_cm3": {"300 K": 5.2e+19, "600 K": 1e+20, "900 K": 1.7e+20}, "fermi_level_above_the_conduction_band_bottom_eV": {"300 K": [0.15, 0.15, 0.23, null], "600 K": [0.23, 0.23, 0.28, null], "900 K": [0.31, 0.31, 0.35, null]}, "conductivity_mass_in_electron_masses": {"300 K": [0.34, 0.34, 0.35, null], "600 K": [0.36, 0.36, 0.36, null], "900 K": [0.37, 0.37, 0.37, null]}, "seebeck_mass_in_electron_masses": {"300 K": [0.33, 0.33, 0.33, null], "600 K": [0.34, 0.34, 0.34, null], "900 K": [0.34, 0.34, 0.34, null]}, "highest_power_factor_over_relaxation_time_1e10_W_per_m_K2_s": {"300 K": 1.6, "600 K": 4.7, "900 K": 8.4}, "doping_at_that_power_factor_per_cm3": {"300 K": 1e+20, "600 K": 2e+20, "900 K": 4e+20}, "seebeck_coefficient_at_that_power_factor_microvolt_per_K": {"300 K": -43, "600 K": -52, "900 K": -55}, "overlap_of_these_bands_eV": 0.11}, "ground_state": {"method": "r²SCAN", "program": "dft", "energy_above_hull_meV_per_atom": 14, "magnetic_order": "none"}, "notes_on_the_results": {"notes": ["The undoped crystal's own electrons and holes change the coefficient by 10 μV/K or more up to 10¹⁹ per cm³ at 300 K, up to 10²⁰ at 600 K and up to 10²⁰ at 900 K, and the second set's often at heavier doping and lower temperature too. Those values hang on the overlap, and on giving electrons and holes the same relaxation time. r²SCAN can close a real gap. HSE06 gives these bands a gap of 1.18 eV.", "The bands have an overlap of 0.11 eV, against a gap or overlap of under 0.05 eV without spin–orbit coupling. A narrow gap or an overlap can change much with the method, and these results with it.", "Within 0.3 eV of their bottom, the conduction bands have minima at Γ (one valley).", "If the real crystal has a gap, even HSE06 may leave it too narrow or closed, since the structure was relaxed without one, which can move the bonds that set it.", "The undoped values hang on the overlap, and the coefficient above all on the assumption that electrons and holes have the same relaxation time.", "A null Seebeck coefficient at one doping is where the Fermi level would lie over 0.5 eV beyond the overlap, which wasn't calculated.", "The highest power factor is sought among the dopings of 10¹⁷ to 10²¹ per cm³ that give the coefficient the carriers' own sign, and leave the Fermi level within 0.5 eV of the overlap. At 300, 600 and 900 K its coefficient is under 100 μV/K in size, so the carriers' own conduction of heat would leave a poor thermoelectric.", "The remaining notes are on the crystal's structure and ground state.", "The crystal lies 14 meV per atom above another structure of this formula, one from our own calculations in space group P6_3/mmc."]}, "run_times": {"this_property": ["r²SCAN+SOC single point with band energies, 3 runs (2 atoms, 2,048 k-points): from 6 s (bands at 26 k-points) to 8 s (bands at 60 k-points) on 4 vCPUs (AMD EPYC), summing to 21 s.", "BoltzTraP2, band interpolation and Boltzmann transport (2 atoms, 6 bands, 182 irreducible k-points): 11 s on 4 vCPUs (AMD EPYC).", "BoltzTraP2, band interpolation and search for valleys (2 atoms, 6 bands, 182 irreducible k-points): 8 s on 4 vCPUs (AMD EPYC).", "Together these used 2.7 vCPU-minutes."]}}